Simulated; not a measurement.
{"formula": "GdPuBr6", "space_group": "C2", "property": "refractive index and optical absorption", "method": {"name": "r²SCAN+rVV10 by independent particles, moved to HSE06's gap, without excitons, local fields, phonons or spin–orbit coupling", "program": "dft", "known_error": "We have no test on magnets, and in our tests on 54 other crystals with direct gaps over 1.2 eV, it missed the refractive index measured below the gap by 3% on average."}, "notes": ["Spin–orbit coupling, which is left out, splits a partly filled f shell, and may change the gap and this spectrum markedly.", "The onsets share the error of HSE06's gap. We have no test on such magnets, and in our tests on four magnetic dioxides of actinides HSE06 missed the measured gap by 0.3 eV on average.", "Coordinates of k are in the reciprocal axes of the conventional cell.", "The remaining notes are on the crystal's structure and ground state.", "A partly filled 5f shell has several states in r²SCAN, and a calculation can end in one that is up to 0.1 eV per atom above the lowest, with another gap and another ranking of the magnetic orders.", "r²SCAN puts the filled 5f levels of plutonium too high and the empty ones too low, so the real gap may be much wider than r²SCAN's, as it was by 1.5 to 2 eV in our tests of three dioxides.", "With spin–orbit coupling a gap in r²SCAN+rVV10 is usually too narrow, so it needn't be nearer the real one than the gap without.", "r²SCAN+rVV10 can choose the wrong magnetic order, or give one to a crystal that really has none."], "caution": "The crystal's structure or ground state is in some doubt; see the notes after the results.", "values": {"refractive_index_at_long_wavelengths": 1.79, "electronic_permittivity": 3.19, "refractive_index_at_589_nm": 1.82, "refractive_index_at_589_nm_by_polarisation": {"nearly perpendicular to the ab plane": 1.78, "at 5° from a": 1.83, "along b": 1.83}, "birefringence_at_long_wavelengths": 0.044, "birefringence_at_589_nm": 0.049, "abbe_number": 38, "onset_of_direct_absorption_at_1_per_μm_eV": 3.75, "onset_above_band_gap_eV": 0.35, "onset_of_direct_absorption_at_10_per_μm_eV": 5.82, "direct_absorption_at_589_nm_per_μm": 0, "efficiency_of_an_ideal_solar_cell_0.5_μm_thick_by_direct_absorption_percent": 0.3}, "structure": {"cell": {"a": 7.292, "b": 12.52, "c": 6.753, "beta": 111.08}, "sites": [["Gd", "2a", 0, 0, 0], ["Pu", "2a", 0, 0.6673, 0], ["Br", "4c", 0.2346, 0.8355, 0.2556], ["Br", "4c", 0.24, 0.005, 0.7519], ["Br", "4c", 0.2476, 0.6583, 0.7491]], "relaxed_in": "r²SCAN+rVV10", "starting_structure": "a calculated one from the Open Quantum Materials Database"}, "ground_state": {"method": "r²SCAN+rVV10", "program": "dft", "energy_above_hull_meV_per_atom": 40, "magnetic_order": "ferrimagnetic", "kind_of_order_is_decided_in_this_method": false}, "notes_on_the_results": {"notes": ["Every transition is moved up by 2.42 eV, which makes the least direct gap 3.48 eV, as in HSE06. The band gap in HSE06 is 3.40 eV, and without phonons nothing is absorbed between the two.", "The transition across r²SCAN+rVV10's least direct gap, at the zone-boundary point k = (0, 1, 0), is forbidden or nearly so: its Kane energy 2|p|²/m is under 0.01 eV. No transition at that point up to 3.0 eV higher has a mean Kane energy of 1 eV.", "Some polarisation reaches 1 per μm at 3.73 eV, and each has done so by 4.34 eV. But they don't all reach it at once until 5.13 eV.", "Up to 10 eV, the mean ε₂, smoothed by 0.1 eV, has peaks of 0.17 at 4.7 eV and 3.5 at 7.6 eV.", "The shift exceeds the gap that it corrects, so the strength of the absorption near the edge is uncertain. Where that absorption is strong, the index is uncertain too, even at long wavelengths. In a magnet one shift for all transitions is crude, and those within an ion's own shell, which colour many such crystals, are missing. Local fields would lower the index and the absorption most for light polarised perpendicular to its layers. In our tests on four layered semiconductors, that index less the one within the layers was 0.2 to 0.6 too high, so a large birefringence may be half the real one, and a small one many times too small or of the wrong sign. With Pu, spin–orbit coupling could lower the edge by anything from almost nothing to about 1.2 eV, and no value from this spectrum is corrected for that. If p, d or f levels of Pu form a band edge, spin–orbit coupling mixes them, which can brighten a weak or forbidden transition, though not one that parity forbids, and can shrink the spread between polarisations. r²SCAN+rVV10 misplaces the f levels of Gd and Pu, so the transitions from or to them are unreliable.", "The remaining notes are on the crystal's structure and ground state.", "The ground state's moments on plutonium are the spins alone, without the orbital moments that spin–orbit coupling brings. The real moments on plutonium, and their order, may be quite different, or they may vanish.", "The magnetic order is undecided, since the lowest states are too close to rank with confidence."]}, "run_times": {"this_property": ["HSE06 single point with band energies, 2 runs (8 atoms, 3×3×3 k-mesh, bands at 6 k-points, spin-polarised): 3.9 to 4.7 min each on 16 vCPUs (AMD EPYC).", "PBEsol+U single point, 2 runs (8 atoms, 12 k-points, spin-polarised): 9 to 27 s each on 4 vCPUs (AMD EPYC).", "PBEsol+U search for the lowest filling of the orbitals (8 atoms, 12 k-points, spin-polarised, light settings): 24 s on 4 vCPUs (AMD EPYC).", "r²SCAN+rVV10 single point with independent-particle optics, 2 runs (8 atoms, 160 k-points, spin-polarised): 94 s (1 k-point for the optics, 39 empty bands) and 6.0 min (74 empty bands, k·p interpolation between the k-points) on 16 vCPUs (AMD EPYC).", "Together these used 4.4 vCPU-hours."]}}